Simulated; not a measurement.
{"material": "La₀.₅Y₀.₅Al₀.₂₅Sc₀.₇₅O₃/KTa₀.₇₅Nb₀.₂₅O₃ on KTa₀.₇₅Nb₀.₂₅O₃(001)", "family": "junctions of perovskite oxides", "design": {"substrate": "KTa0.75Nb0.25O3", "face": "001", "first": "La0.5Y0.5Al0.25Sc0.75O3", "second": "KTa0.75Nb0.25O3"}, "junction": "La₀.₅Y₀.₅Al₀.₂₅Sc₀.₇₅O₃/KTa₀.₇₅Nb₀.₂₅O₃ on KTa₀.₇₅Nb₀.₂₅O₃(001)", "structure": "perovskite", "substrate": "KTa₀.₇₅Nb₀.₂₅O₃", "face": "(001)", "method": {"program": "dft", "version": "0.2.0 for most permittivities and relaxations of superlattices", "settings": "PAW at 520 eV. Each layer is relaxed in r²SCAN as a strained bulk crystal. Its band edges are those of a dielectric-dependent hybrid, which is PBE0 with its share of exact exchange set once to the inverse of the layer's electronic permittivity in r²SCAN. r²SCAN adds the shifts from a finer k-mesh and from spin–orbit coupling. The potentials at the atoms of an r²SCAN superlattice line up the two layers, whose middles are held while the interfaces relax, and the barriers are the mean of its two interfaces'."}, "check_against_measurements": {"summary": "The barrier for holes was compared with five measured junctions (Schafranek et al., 2011; Treske et al., 2015; Baniecki et al., 2017; Kim et al., 2019; Hoffmann et al., 2026), which are too few for a verdict. Two of the five are photoemission values that their authors think 0.3 and 0.4 eV too small, and two more junctions were left out since laboratories disagree. Its mean error was 0.58 eV in a value, more than the measured values' mean size of 0.34 eV, and 0.43 eV in a change between two junctions, which beats predicting no change (0.73 eV) only through one of the five. Two barriers calculated as 1.1 eV were measured as 0.16 and 0.30 eV, and one calculated as −0.54 eV as 0.15 eV. HSE06, which hadn't been chosen beforehand, did better on the same five, with 0.37 eV in a value and 0.16 eV in a change. The barrier for electrons did worse than predicting no change, with a mean error of 1.2 eV on six junctions, whose values were derived from valence offsets and gaps, or from tunnelling fits that their authors call underestimates (Kim et al., 2017 and 2019; Cho et al., 2021). Alloys and the gaps are unchecked.", "properties": {"barrier for holes": {"bar": "missed, with too few cases, an error in a change of 0.43 eV, against a bar of 0.35 and 0.73 for predicting no change, and an error in a value of 0.58 eV, against a bar of 0.17", "least_change_taken_as_resolved": "0.75 eV"}}, "failed": {"barrier for electrons": "an error in a change of 0.83 eV, against a bar of 0.13 and 0.27 for predicting no change"}}, "warnings": "An alloy is one small ordered cell, the interfaces are undoped, and the atoms don't vibrate. Whether a layer could be grown, or would relax its strain, separate or take another structure, is untested. Each bulk layer keeps a centre of inversion, so a ferroelectric is calculated unpolarised. The superlattice's free planes can polarise. In five junctions with a titanate, barring their moves in the plane changed the r²SCAN line-up by up to 0.05 eV. Relaxed in the DFT code's r²SCAN, eleven alloys' lattice constants lay from 0.1% below to 0.8% above the interpolated ones, so an alloy's strains can be out by that much. Two B cations in equal amounts are in rock-salt order, whose gap may be far from a random alloy's. The layers share an AO plane at one interface and a BO₂ plane at the other, and the barriers are the mean of the two. Those planes leave no charge even where the cations' valences differ, so any electron gas is left out.", "definitions": "The barrier for electrons is the second layer's conduction edge less the first's, and that for holes is the first's valence edge less the second's. Of the four methods, the last is the result, and the only one that the check against measurements speaks of. The substrate only sets the lattice in the plane. Strain is positive under tension, against a lattice that in an alloy is interpolated linearly between calculated ones.", "barriers_from_the_first_layer_into_the_second_eV": {"r²SCAN": {"electrons": -2.421, "holes": 0.172}, "HSE06": {"electrons": -2.784, "holes": 0.155}, "dielectric-dependent hybrid": {"electrons": -2.843, "holes": -0.027}, "that hybrid with spin–orbit coupling": {"electrons": -2.897, "holes": -0.022}}, "calculated_alignment": "between straddling and staggered, as one barrier is under 0.1 eV", "layers": [{"material": "La₀.₅Y₀.₅Al₀.₂₅Sc₀.₇₅O₃", "is_an_ordered_model_of_an_alloy": true, "strains_along_the_cell_vectors_in_the_plane_percent": [1.44, 1.44], "principal_strains_in_the_plane_percent": [1.44, 1.44], "strain_along_the_growth_percent": -0.7, "mean_bonds_A": {"Al–O": 1.966, "Sc–O": 2.103}, "mean_B_O_B_angles_degrees": {"in the plane": 147.9, "across the plane": 144.8}, "electronic_permittivity_r2scan": 4.41, "share_of_exact_exchange": 0.227, "orbitals_of_the_edges_r2scan": {"valence": {"O 2p": 0.978, "La 5d": 0.008}, "conduction": {"O 2p": 0.053, "Sc 3d": 0.607, "La 5d": 0.123, "La 4f": 0.192, "Y 4d": 0.021}}, "gap_eV": {"r²SCAN": 4.545, "HSE06": 5.85, "dielectric-dependent hybrid": 6.37, "that hybrid with spin–orbit coupling": 6.369}, "structure_before_relaxing_A": {"symbols": ["O", "O", "O", "O", "O", "O", "O", "O", "O", "O", "O", "O", "Al", "Sc", "Sc", "Sc", "La", "Y", "La", "Y"], "cell": [[5.645, 0.0, 0.0], [0.0, 5.645, 0.0], [0.0, 0.0, 7.803881]], "positions": [[1.270125, 1.552375, -0.195075], [4.092625, 1.270125, 0.195075], [1.552375, 4.374875, -0.195075], [4.374875, 4.092625, 0.195075], [0.282282, 0.0, 1.95097], [2.540218, 2.8225, 1.95097], [1.270125, 1.552375, 4.097015], [4.092625, 1.270125, 3.706866], [1.552375, 4.374875, 4.097015], [4.374875, 4.092625, 3.706866], [-0.282282, 0.0, 5.852911], [3.104782, 2.8225, 5.852911], [0.0, 0.0, 0.0], [2.8225, 2.8225, 0.0], [0.0, 0.0, 3.901941], [2.8225, 2.8225, 3.901941], [2.8225, 0.0, 1.95097], [0.0, 2.8225, 1.95097], [2.8225, 0.0, 5.852911], [0.0, 2.8225, 5.852911]]}, "structure_after_relaxing_A": {"symbols": ["O", "O", "O", "O", "O", "O", "O", "O", "O", "O", "O", "O", "Al", "Sc", "Sc", "Sc", "La", "Y", "La", "Y"], "cell": [[5.645, 0.0, 0.0], [0.0, 5.645, 0.0], [0.046729, -0.081041, 7.815571]], "positions": [[1.128631, 1.559363, 7.401768], [4.092462, 1.138214, 0.369229], [1.599267, 4.425745, 7.446342], [4.563098, 4.004597, 0.413803], [0.504376, 0.243046, 1.846444], [2.165406, 2.924148, 1.943857], [1.111861, 1.696371, 4.405847], [3.956334, 1.065974, 3.524918], [1.735394, 4.497985, 4.290653], [4.579867, 3.867588, 3.409724], [5.187352, -0.324086, 5.969127], [3.526322, 2.639811, 5.871714], [-0.0, -0.0, -0.0], [2.8225, 2.8225, 0.0], [0.023364, -0.04052, 3.907785], [2.845864, 2.78198, 3.907785], [2.877066, -0.256114, 1.923676], [-0.045582, 2.502942, 1.869483], [2.814662, 0.175073, 5.891895], [0.09231, 3.061018, 5.946088]]}}, {"material": "KTa₀.₇₅Nb₀.₂₅O₃", "is_an_ordered_model_of_an_alloy": true, "strains_along_the_cell_vectors_in_the_plane_percent": [0.0, 0.0], "principal_strains_in_the_plane_percent": [0.0, 0.0], "strain_along_the_growth_percent": -0.0, "mean_bonds_A": {"Ta–O": 1.995, "Nb–O": 1.997}, "mean_B_O_B_angles_degrees": {"in the plane": 180.0, "across the plane": 180.0}, "electronic_permittivity_r2scan": 5.11, "share_of_exact_exchange": 0.196, "orbitals_of_the_edges_r2scan": {"valence": {"O 2p": 1.0}, "conduction": {"Ta 5d": 0.439, "Nb 4d": 0.555}}, "gap_eV": {"r²SCAN": 2.296, "HSE06": 3.22, "dielectric-dependent hybrid": 3.5, "that hybrid with spin–orbit coupling": 3.45}, "structure_before_relaxing_A": {"symbols": ["O", "O", "O", "O", "O", "O", "O", "O", "O", "O", "O", "O", "Ta", "Ta", "Ta", "Nb", "K", "K", "K", "K"], "cell": [[5.645, 0.0, 0.0], [0.0, 5.645, 0.0], [0.0, 0.0, 7.983]], "positions": [[1.270125, 1.552375, -0.199581], [4.092625, 1.270125, 0.199581], [1.552375, 4.374875, -0.199581], [4.374875, 4.092625, 0.199581], [0.282242, 0.0, 1.99575], [2.540258, 2.8225, 1.99575], [1.270125, 1.552375, 4.191081], [4.092625, 1.270125, 3.791919], [1.552375, 4.374875, 4.191081], [4.374875, 4.092625, 3.791919], [-0.282242, 0.0, 5.98725], [3.104742, 2.8225, 5.98725], [0.0, 0.0, 0.0], [2.8225, 2.8225, 0.0], [0.0, 0.0, 3.9915], [2.8225, 2.8225, 3.9915], [2.8225, 0.0, 1.99575], [0.0, 2.8225, 1.99575], [2.8225, 0.0, 5.98725], [0.0, 2.8225, 5.98725]]}, "structure_after_relaxing_A": {"symbols": ["O", "O", "O", "O", "O", "O", "O", "O", "O", "O", "O", "O", "Ta", "Ta", "Ta", "Nb", "K", "K", "K", "K"], "cell": [[5.645, 0.0, 0.0], [0.0, 5.645, 0.0], [8.2e-05, 0.000202, 7.982771]], "positions": [[1.411265, 1.411433, 7.982654], [4.23375, 1.41106, 0.000147], [1.411332, 4.234142, 7.982624], [4.233817, 4.233769, 0.000117], [0.000167, -7.1e-05, 1.995655], [2.822331, 2.822448, 1.99424], [1.410139, 1.410206, 3.991533], [4.235041, 1.410151, 3.991252], [1.41004, 4.235051, 3.991519], [4.234943, 4.234996, 3.991238], [5.644915, 0.000273, 5.987116], [2.82275, 2.822755, 5.988531], [0.0, 0.0, 0.0], [2.8225, 2.8225, 0.0], [4.1e-05, 0.000101, 3.991386], [2.822541, 2.822601, 3.991386], [2.822458, -5.5e-05, 1.998887], [-1.6e-05, 2.822466, 1.998804], [2.822624, 0.000258, 5.983884], [9.8e-05, 2.822736, 5.983967]]}}], "superlattice": {"thicknesses_A": {"KTa₀.₇₅Nb₀.₂₅O₃": 22.0, "La₀.₅Y₀.₅Al₀.₂₅Sc₀.₇₅O₃": 25.4}, "atoms_held": [1, 3, 6, 8, 11, 14, 17, 20, 23, 26, 29, 31, 34, 36, 39, 42, 45, 48, 51, 53, 56, 59, 63, 66, 70, 73, 76, 79, 82, 85, 89, 92, 95, 98, 102, 105, 108, 111, 115, 118], "structure_before_relaxing_A": {"symbols": ["O", "O", "O", "O", "O", "O", "O", "O", "O", "O", "O", "O", "O", "O", "O", "O", "O", "O", "O", "O", "O", "O", "O", "O", "O", "O", "O", "O", "O", "O", "O", "O", "O", "Ta", "Ta", "Ta", "Ta", "Ta", "Ta", "Ta", "Ta", "Nb", "Nb", "Nb", "K", "K", "K", "K", "K", "K", "K", "K", "K", "K", "K", "O", "O", "O", "O", "O", "O", "O", "O", "O", "O", "O", "O", "O", "O", "O", "O", "O", "O", "O", "O", "O", "O", "O", "O", "O", "O", "O", "O", "O", "O", "O", "O", "O", "O", "O", "O", "O", "O", "O", "Al", "Al", "Al", "Sc", "Sc", "Sc", "Sc", "Sc", "Sc", "Sc", "Sc", "Sc", "Sc", "La", "La", "La", "Y", "Y", "Y", "La", "La", "La", "La", "Y", "Y", "Y"], "cell": [[5.645, 0.0, 0.0], [0.0, 5.645, 0.0], [0.152095, -0.262828, 47.353226]], "positions": [[1.563278, 1.148403, 47.353109], [1.411265, 1.411433, 7.982654], [1.411347, 1.411635, 15.965425], [4.233832, 1.411262, 7.982918], [4.233914, 1.411464, 15.965689], [1.563345, 3.971112, 47.353079], [1.411332, 4.234142, 7.982624], [1.411414, 4.234344, 15.965395], [4.233899, 4.233971, 7.982888], [4.233981, 4.234173, 15.965659], [5.645167, -7.1e-05, 1.995655], [5.645249, 0.000131, 9.978426], [5.645331, 0.000333, 17.961197], [2.822331, 2.822448, 1.99424], [2.822413, 2.82265, 9.977011], [2.822495, 2.822852, 17.959782], [1.410139, 1.410206, 3.991533], [1.410221, 1.410408, 11.974304], [1.410303, 1.41061, 19.957075], [4.235041, 1.410151, 3.991252], [4.235123, 1.410353, 11.974023], [4.235205, 1.410555, 19.956794], [1.41004, 4.235051, 3.991519], [1.410122, 4.235253, 11.97429], [1.410204, 4.235455, 19.957061], [4.234943, 4.234996, 3.991238], [4.235025, 4.235198, 11.974009], [4.235107, 4.2354, 19.95678], [5.644915, 0.000273, 5.987116], [5.644997, 0.000475, 13.969887], [2.82275, 2.822755, 5.988531], [2.822832, 2.822957, 13.971302], [2.822914, 2.823159, 21.954073], [0.0, -0.0, -0.0], [5.645082, 0.000202, 7.982771], [5.645164, 0.000404, 15.965542], [2.822582, 2.822702, 7.982771], [2.822664, 2.822904, 15.965542], [5.645041, 0.000101, 3.991386], [5.645123, 0.000303, 11.974157], [5.645205, 0.000505, 19.956928], [2.822541, 2.822601, 3.991386], [2.822623, 2.822803, 11.974157], [2.822705, 2.823005, 19.956928], [2.822458, -5.5e-05, 1.998887], [2.82254, 0.000147, 9.981658], [2.822622, 0.000349, 17.964429], [5.644984, 2.822466, 1.998804], [5.645066, 2.822668, 9.981575], [5.645148, 2.82287, 17.964346], [2.822624, 0.000258, 5.983884], [2.822706, 0.00046, 13.966655], [5.645098, 2.822736, 5.983967], [5.64518, 2.822938, 13.966738], [5.645262, 2.82314, 21.949509], [1.09381, 1.620699, 23.49271], [1.140539, 1.539658, 31.308281], [1.187268, 1.458617, 39.123852], [4.10437, 1.118509, 24.275742], [4.151099, 1.037468, 32.091313], [4.197828, 0.956427, 39.906884], [4.092462, 1.138214, 0.369229], [1.564446, 4.487081, 23.537284], [1.611175, 4.40604, 31.352855], [1.657904, 4.324999, 39.168426], [4.575006, 3.984892, 24.320316], [4.621735, 3.903851, 32.135887], [4.668464, 3.82281, 39.951458], [4.563098, 4.004597, 0.413803], [0.516284, 0.223341, 25.752957], [0.563013, 0.1423, 33.568528], [0.609742, 0.061259, 41.384099], [2.177314, 2.904443, 25.85037], [2.224043, 2.823402, 33.665941], [2.270772, 2.742361, 41.481512], [1.123769, 1.676666, 28.31236], [1.170498, 1.595625, 36.127931], [1.217227, 1.514584, 43.943502], [3.968242, 1.046269, 27.431431], [4.014971, 0.965228, 35.247002], [4.0617, 0.884187, 43.062573], [1.747302, 4.47828, 28.197166], [1.794031, 4.397239, 36.012737], [1.84076, 4.316198, 43.828308], [4.591775, 3.847883, 27.316237], [4.638504, 3.766842, 35.131808], [4.685233, 3.685801, 42.947379], [5.152531, 5.38225, 22.060069], [5.19926, 5.301209, 29.87564], [5.245989, 5.220168, 37.691211], [5.292718, 5.139127, 45.506782], [3.53823, 2.620106, 29.778227], [3.584959, 2.539065, 37.593798], [3.631688, 2.458024, 45.409369], [5.656908, -0.019705, 23.906513], [5.703637, -0.100746, 31.722084], [5.750366, -0.181787, 39.537655], [2.834408, 2.802795, 23.906513], [2.881137, 2.721754, 31.722084], [2.927866, 2.640713, 39.537655], [2.8225, 2.8225, 0.0], [5.680272, -0.060225, 27.814298], [5.727001, -0.141266, 35.629869], [5.77373, -0.222307, 43.44544], [2.857772, 2.762275, 27.814298], [2.904501, 2.681234, 35.629869], [2.95123, 2.600193, 43.44544], [2.888974, 5.369181, 25.830189], [2.935703, 5.28814, 33.64576], [2.982432, 5.207099, 41.461331], [5.611326, 2.483237, 25.775996], [5.658055, 2.402196, 33.591567], [5.704784, 2.321155, 41.407138], [2.779841, 0.236409, 21.982837], [2.82657, 0.155368, 29.798408], [2.873299, 0.074327, 37.613979], [2.920028, -0.006714, 45.42955], [0.104218, 3.041313, 29.852601], [0.150947, 2.960272, 37.668172], [0.197676, 2.879231, 45.483743]]}, "structure_after_relaxing_A": {"symbols": ["O", "O", "O", "O", "O", "O", "O", "O", "O", "O", "O", "O", "O", "O", "O", "O", "O", "O", "O", "O", "O", "O", "O", "O", "O", "O", "O", "O", "O", "O", "O", "O", "O", "Ta", "Ta", "Ta", "Ta", "Ta", "Ta", "Ta", "Ta", "Nb", "Nb", "Nb", "K", "K", "K", "K", "K", "K", "K", "K", "K", "K", "K", "O", "O", "O", "O", "O", "O", "O", "O", "O", "O", "O", "O", "O", "O", "O", "O", "O", "O", "O", "O", "O", "O", "O", "O", "O", "O", "O", "O", "O", "O", "O", "O", "O", "O", "O", "O", "O", "O", "O", "Al", "Al", "Al", "Sc", "Sc", "Sc", "Sc", "Sc", "Sc", "Sc", "Sc", "Sc", "Sc", "La", "La", "La", "Y", "Y", "Y", "La", "La", "La", "La", "Y", "Y", "Y"], "cell": [[5.645, 0.0, 0.0], [0.0, 5.645, 0.0], [0.152095, -0.262828, 47.353226]], "positions": [[1.27014, 1.315611, 46.898929], [1.411265, 1.411433, 7.982654], [1.407028, 1.406616, 15.946371], [4.233832, 1.411262, 7.982918], [4.23196, 1.407742, 15.981213], [1.650735, 4.172145, 46.932271], [1.411332, 4.234142, 7.982624], [1.409014, 4.226805, 15.949538], [4.233899, 4.233971, 7.982888], [4.228722, 4.227359, 15.98477], [5.791064, 0.030327, 1.979977], [5.645249, 0.000131, 9.978426], [5.699194, -0.01441, 17.963743], [2.715087, 2.839637, 2.087831], [2.822413, 2.82265, 9.977011], [2.754041, 2.797019, 17.950271], [1.409981, 1.409037, 4.061107], [1.410221, 1.410408, 11.974304], [1.43734, 1.338219, 20.101259], [4.248272, 1.414462, 3.978683], [4.235123, 1.410353, 11.974023], [4.201464, 1.345413, 19.87713], [1.405171, 4.251571, 4.056208], [1.410122, 4.235253, 11.97429], [1.452358, 4.254946, 20.088398], [4.252757, 4.25972, 3.974926], [4.235025, 4.235198, 11.974009], [4.235409, 4.210067, 19.872422], [5.627904, 0.004647, 5.999746], [5.644997, 0.000475, 13.969887], [2.840622, 2.831523, 6.016992], [2.822832, 2.822957, 13.971302], [3.019745, 2.735186, 21.834178], [-0.082552, 0.027992, 0.061107], [5.645082, 0.000202, 7.982771], [5.651577, 0.004081, 15.972262], [2.822582, 2.822702, 7.982771], [2.820336, 2.826264, 15.94733], [5.660686, -0.084743, 4.04534], [5.645123, 0.000303, 11.974157], [5.613413, 0.052653, 19.994893], [2.819549, 2.72329, 3.980237], [2.822623, 2.822803, 11.974157], [2.833505, 2.894529, 19.937121], [2.825037, -0.060708, 2.083218], [2.82254, 0.000147, 9.981658], [2.814385, 0.01261, 17.929057], [5.644446, 2.785395, 2.065786], [5.645066, 2.822668, 9.981575], [5.642804, 2.826561, 17.944064], [2.829799, -0.024943, 6.006452], [2.822706, 0.00046, 13.966655], [5.64337, 2.802387, 6.005483], [5.64518, 2.822938, 13.966738], [5.664322, 2.862218, 22.035612], [1.383733, 1.369571, 23.6498], [1.140539, 1.539658, 31.308281], [1.183025, 1.46095, 39.112117], [4.239625, 1.183342, 24.16186], [4.151099, 1.037468, 32.091313], [4.194571, 0.95995, 39.889007], [4.011881, 1.128793, 0.088838], [1.634416, 4.476599, 23.640369], [1.611175, 4.40604, 31.352855], [1.652611, 4.322539, 39.157879], [4.532267, 4.09672, 24.292796], [4.621735, 3.903851, 32.135887], [4.660022, 3.824879, 39.938537], [4.513015, 4.032376, 0.092149], [0.4931, 0.216016, 25.809138], [0.563013, 0.1423, 33.568528], [0.603128, 0.06089, 41.3379], [2.192865, 2.910449, 25.859631], [2.224043, 2.823402, 33.665941], [2.261035, 2.738875, 41.450905], [1.133309, 1.686338, 28.322061], [1.170498, 1.595625, 36.127931], [1.196819, 1.516362, 43.893948], [3.967989, 1.060412, 27.428018], [4.014971, 0.965228, 35.247002], [4.04742, 0.877177, 43.02811], [1.752091, 4.486836, 28.204004], [1.794031, 4.397239, 36.012737], [1.847096, 4.33204, 43.747867], [4.610372, 3.842725, 27.312575], [4.638504, 3.766842, 35.131808], [4.697817, 3.660395, 42.934387], [5.387443, 5.596387, 21.92501], [5.196363, 5.304245, 29.883304], [5.245989, 5.220168, 37.691211], [5.316215, 5.161459, 45.368222], [3.544046, 2.626051, 29.782771], [3.584959, 2.539065, 37.593798], [3.565479, 2.465995, 45.361779], [5.751248, -0.054537, 23.959178], [5.703637, -0.100746, 31.722084], [5.744955, -0.178378, 39.511448], [2.827249, 2.785191, 23.927737], [2.881137, 2.721754, 31.722084], [2.923338, 2.639923, 39.51822], [2.838261, 2.880169, 0.032086], [5.681545, -0.049166, 27.82385], [5.727001, -0.141266, 35.629869], [5.776652, -0.224783, 43.35469], [2.868602, 2.781986, 27.818506], [2.904501, 2.681234, 35.629869], [2.931076, 2.599502, 43.4067], [2.893335, 5.421163, 25.796022], [2.935703, 5.28814, 33.64576], [2.972529, 5.202903, 41.426604], [5.62383, 2.511047, 25.767336], [5.658055, 2.402196, 33.591567], [5.699529, 2.322698, 41.369846], [2.799092, 0.123765, 22.096555], [2.824832, 0.165484, 29.794167], [2.873299, 0.074327, 37.613979], [2.910926, 0.001932, 45.372211], [0.109788, 3.047845, 29.847961], [0.150947, 2.960272, 37.668172], [0.130563, 2.867414, 45.396239]]}}, "run_times": ["r²SCAN relaxation of a strained layer in the DFT code, 4 runs (20 atoms): 24 to 107 s each on 16 vCPUs (AMD EPYC, Intel Xeon).", "r²SCAN bands and permittivity of a strained layer in the DFT code, 2 runs (20 atoms): 68 to 159 s each on 16 vCPUs (AMD EPYC).", "r²SCAN, HSE06, dielectric-dependent hybrid and spin–orbit levels of a strained layer in the DFT code, 2 runs (20 atoms): 131 to 174 s each on 16 vCPUs (AMD EPYC).", "r²SCAN relaxation of the superlattice (120 atoms): 348 s on 16 vCPUs (AMD EPYC)."]}